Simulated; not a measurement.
{"formula": "CoNiSi4", "space_group": "P4/mmm", "property": "surface energy and work function", "of": {"face": "(1 0 0)", "terminations": ["NiSi2, with CoSi2 at 1.89 Å beneath it as cut", "CoSi2, with NiSi2 at 1.89 Å beneath it as cut"]}, "method": {"name": "r²SCAN on a slab", "program": "dft", "known_error": "In our r²SCAN tests, work functions were 0.2 eV too low on average and up to 0.7 (37 faces of 16 crystals), and five elements' mean surface energies within 21% of measurement; compounds' are untested."}, "notes": ["The slab has no spin, so any moment that Co or Ni would take up at the face is left out.", "The surface stress is rough: in our test on one face of a metal, it went from 0.8 to 1.9 N/m with the mesh and the thickness.", "The cut breaks 19.9 Si–Si (2.67 Å), 9.9 Co–Si (2.30 Å) and 9.9 Ni–Si (2.32 Å) bonds per nm², for the two new faces together.", "The slab's two sides differ, so its energy and stress are their means, and any pair of numbers is in the order of the terminations.", "The slab is bare and stoichiometric. A learned potential (PET-OMat) chose its cut and starting positions, from which r²SCAN relaxed it, with its middle held. A reconstruction may have been missed, and no other thickness was tried."], "structure": {"cell": {"a": 3.773, "c": 5.33}, "sites": [["Co", "1a", 0, 0, 0], ["Ni", "1d", 0.5, 0.5, 0.5], ["Si", "4i", 0, 0.5, 0.2458]], "relaxed_in": "r²SCAN", "starting_structure": "an ordered model of a disordered alloy, made by putting other elements into a structure from the Materials Project or the Crystallography Open Database and relaxing it with the learned potential PET-OMat", "slab": {"atoms": 24, "thickness_A": 15.1, "surface_cell": {"a": 3.77, "b": 5.33, "gamma": 90.0}}}, "values": {"mean_surface_energy_J_per_m2": 1.75, "work_function_eV": [5.0, 5.03], "mean_tensile_surface_stress_averaged_over_directions_N_per_m": 3.5, "outer_atoms_move_out_from_slab_middle_A": [{"Ni": 0.03, "Si": 0.04}, {"Co": 0.0, "Si": 0.02}]}, "ground_state": {"method": "r²SCAN", "program": "dft", "energy_above_hull_meV_per_atom": 0, "magnetic_order": "none"}, "notes_on_the_results": {"notes": ["Another cut of this face gives 1.77 J/m²."]}, "run_times": {"this_property": ["The learned potential PET-OMat, first guess at the structure, which DFT may not use (6 atoms): 8 s on 4 vCPUs (Intel Xeon).", "The learned potential PET-OMat, screening and relaxations of candidate slabs, 3 runs (at most 112 atoms): from 47 s (1 face) to 2.1 min (13 faces) on 16 vCPUs, summing to 4.0 min.", "r²SCAN relaxation in a fixed cell, 5 runs (cell with vacuum): from 22 s (36 atoms, 49 k-points, 5 steps) to 35 s (48 atoms, 40 k-points, 5 steps) on 16 vCPUs (AMD EPYC), summing to 2.2 min.", "r²SCAN single point, 7 runs: from 8 s (12 atoms, 1,573 k-points) to 69 s (48 atoms, 90 k-points, cell with vacuum) on 16 vCPUs (AMD EPYC), summing to 3.3 min.", "r²SCAN single point, 2 runs (6 atoms, 2,970 k-points): 30 to 53 s each on 4 vCPUs.", "Together these used 2.6 vCPU-hours.", "These runs were for 5 cuts of its faces together."]}}